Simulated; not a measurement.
{"formula": "Y3Mg4Cu2", "space_group": "C2/m", "property": "electric field gradients and quadrupole couplings", "method": {"name": "r²SCAN", "program": "dft", "known_error": "In our tests on 74 crystals, 83 quadrupole couplings of various elements lay typically 10% from the measured ones, and within 25% four times in five, though small ones can be far off."}, "notes": ["The gradients are for atoms at rest. Vzz is the tensor's principal value of largest size. A coupling is the size of eQVzz/h, for the isotope's tabulated quadrupole moment Q (Stone, IAEA, INDC(NDS)-0833, 2021). A site's number counts its element's sites in the structure's order."], "caution": "Some of these results are doubtful; see the notes after them.", "values": {"sites": {"Y1": {"Vzz_1e21_V_per_m2": 6.96, "asymmetry": 0.48}, "Y2": {"Vzz_1e21_V_per_m2": 3.36, "asymmetry": 0.86}, "Mg1": {"Vzz_1e21_V_per_m2": -1.69, "asymmetry": 0.51, "isotope": "25Mg", "quadrupole_coupling_size_MHz": 8.14, "highest_NQR_line_MHz": 2.34}, "Mg2": {"Vzz_1e21_V_per_m2": 0.2, "asymmetry": 0.95, "isotope": "25Mg", "quadrupole_coupling_size_MHz": 0.974, "highest_NQR_line_MHz": 0.26}, "Cu": {"Vzz_1e21_V_per_m2": 2.55, "asymmetry": 0.94, "Vzz_axis": "along b", "isotope": "63Cu", "quadrupole_coupling_size_MHz": 13.6, "highest_NQR_line_MHz": 7.71}}}, "structure": {"cell": {"a": 15.6, "b": 3.627, "c": 7.595, "beta": 95.27}, "sites": [["Y", "2a", 0, 0, 0], ["Y", "4i", 0.1536, 0, 0.3782], ["Mg", "4i", 0.1965, 0, 0.847], ["Mg", "4i", 0.4517, 0, 0.324], ["Cu", "4i", 0.3655, 0, 0.9162]], "relaxed_in": "r²SCAN", "starting_structure": "a calculated one from the Alexandria database"}, "ground_state": {"method": "r²SCAN", "program": "dft", "energy_above_hull_meV_per_atom": 98, "magnetic_order": "none"}, "notes_on_the_results": {"notes": ["By Löwdin's projections, Cu's d orbitals hold 9.74 electrons, and dxy + dx²−y² − (dxz + dyz)/2 − dz² is +0.01, with z along the axis of Vzz. These counts move charge from anions to cations, so they compare only between sites with like neighbours, and to about 0.03 electron. A positive imbalance makes Vzz more positive, but uneven p orbitals, which aren't counted, often outweigh it.", "At Y1, Y2, Mg1 and Mg2, a coarser mesh of k-points may change the gradient by up to a quarter, or by 0.04 × 10²¹ V/m² where it is small.", "Where the asymmetry is near 1, Vzz's sign and axis say little."]}, "run_times": {"this_property": ["r²SCAN single point with electric field gradients, 2 runs (9 atoms): 22 s (2,160 k-points) and 23 s (972 k-points) on 16 vCPUs.", "r²SCAN single point (9 atoms, 540 k-points): 23 s on 16 vCPUs (Intel Xeon).", "Together these used 18 vCPU-minutes."]}}